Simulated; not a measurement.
{"formula": "Mn2FeGe3", "space_group": "Cmmm", "property": "electric field gradients and quadrupole couplings", "method": {"name": "r²SCAN", "program": "dft", "known_error": "In our tests on 74 crystals, none a known magnet or with a U, 83 quadrupole couplings lay typically 10% from the measured ones, but small ones can be far off, and in four salts with nearly degenerate d orbitals Fe's Mössbauer splittings were mostly 1.6 to 3 times too large."}, "notes": ["The gradients are for atoms at rest. Vzz is the tensor's principal value of largest size. A coupling is the size of eQVzz/h, for the isotope's tabulated quadrupole moment Q (Stone, IAEA, INDC(NDS)-0833, 2021). A site's number counts its element's sites in the structure's order.", "The gradients are those of the magnetic state, whose order, uneven filling of the orbitals or slight distortion can give a site a gradient or an asymmetry that the structure's symmetry forbids. Where it makes a site's atoms differ, the largest is given. An NQR line leaves out the hyperfine field of that order, which would split it.", "The remaining notes are on the crystal's structure and ground state.", "r²SCAN puts the magnetic metals Cr, Fe and Co too low in energy beside many of their compounds, so one that has been made can seem unstable, most of all where that element is among its competing phases.", "r²SCAN can give a metal moments that are too large, or that the real one lacks, and can choose the wrong order."], "caution": "Some of these results are doubtful; see the notes after them.", "structure": {"cell": {"a": 5.057, "b": 8.614, "c": 4.094}, "sites": [["Mn", "4e", 0.25, 0.25, 0], ["Fe", "2a", 0, 0, 0], ["Ge", "2b", 0.5, 0, 0], ["Ge", "4j", 0, 0.1654, 0.5]], "relaxed_in": "r²SCAN", "starting_structure": "a calculated one from the Open Quantum Materials Database"}, "values": {"sites": {"Mn": {"Vzz_1e21_V_per_m2": -5.55, "asymmetry": 0.78, "Vzz_axis": "at 38° to its shortest bond (to Fe)", "isotope": "55Mn", "quadrupole_coupling_size_MHz": 44.3, "highest_NQR_line_MHz": 12.1}, "Fe": {"Vzz_1e21_V_per_m2": -4.54, "asymmetry": 0.0}, "Ge1": {"Vzz_1e21_V_per_m2": 28.5, "asymmetry": 0.18, "isotope": "73Ge", "quadrupole_coupling_size_MHz": 135, "highest_NQR_line_MHz": 22.5}, "Ge2": {"Vzz_1e21_V_per_m2": -16.9, "asymmetry": 0.04, "isotope": "73Ge", "quadrupole_coupling_size_MHz": 80.1, "highest_NQR_line_MHz": 13.4}}}, "ground_state": {"method": "r²SCAN", "program": "dft", "energy_above_hull_meV_per_atom": 54, "magnetic_order": "ferromagnetic"}, "notes_on_the_results": {"notes": ["By Löwdin's projections, Mn's d orbitals hold 5.91 electrons, and dxy + dx²−y² − (dxz + dyz)/2 − dz² is −0.12, with z along the axis of Vzz. These counts move charge from anions to cations, so they compare only between sites with like neighbours, and to about 0.03 electron. A positive imbalance makes Vzz more positive, but uneven p orbitals, which aren't counted, often outweigh it.", "At Fe, Ge1 and Ge2, a coarser mesh of k-points may change the gradient by up to a quarter, or by 0.04 × 10²¹ V/m² where it is small."]}, "run_times": {"this_property": ["r²SCAN single point with electric field gradients, 2 runs (6 atoms, spin-polarised): 41 s (2,048 k-points) and 69 s (4,400 k-points) on 16 vCPUs (AMD EPYC).", "r²SCAN single point (6 atoms, 1,000 k-points, spin-polarised): 86 s on 4 vCPUs (AMD EPYC).", "Together these used 35 vCPU-minutes."]}}